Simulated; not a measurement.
{"formula": "SrSn2P2", "space_group": "R-3m", "property": "plasma frequency and Fermi velocity", "method": {"name": "r²SCAN+rVV10", "program": "The DFT code and BoltzTraP2 26.3.1", "known_error": "In our tests on 28 metals, its plasma frequencies missed the measured ones by 13% in the median and were mostly too high, most of all in the magnets Fe and FeSn, at 1.7 and 2.6 times the measured."}, "notes": ["BoltzTraP2 interpolated the bands from 512 irreducible k-points. The sums over the Fermi surface are at 300 K, without spin–orbit coupling. The plasma frequency is Drude's, unscreened. All electrons are taken to have one mean free path λ, which isn't calculated. Correlations that make electrons heavier are left out."], "caution": "Some of these results are doubtful; see the notes after them.", "values": {"plasma_frequency_eV": 0.36, "rms_fermi_velocity_1e5_m_per_s": 2.34, "resistivity_times_mean_free_path_1e-16_ohm_m2": 969, "lowest_plasma_frequency_eV": 0.29, "highest_plasma_frequency_eV": 0.39, "resistivity_times_mean_free_path_along_best_axis_1e-16_ohm_m2": 862, "resistivity_times_mean_free_path_along_worst_axis_1e-16_ohm_m2": null}, "structure": {"cell": {"a": 4.112, "c": 26.363}, "sites": [["Sr", "3a", 0, 0, 0], ["Sn", "6c", 0, 0, 0.2104], ["P", "6c", 0, 0, 0.4069]], "relaxed_in": "r²SCAN+rVV10", "starting_structure": "a calculated one, made by putting other elements into a structure from the Materials Project or the Crystallography Open Database and relaxing it with the learned potential PET-OMat"}, "ground_state": {"method": "r²SCAN+rVV10", "program": "dft", "energy_above_hull_meV_per_atom": 0, "magnetic_order": "none"}, "notes_on_the_results": {"notes": ["The plasma frequency is 0.39 eV in the ab plane and 0.29 along c, with a root mean square of 0.36. On their own k-mesh, these sums have 0.023 states per eV and atom at the Fermi level.", "The resistivity times λ is 862 × 10⁻¹⁶ Ω m² in the ab plane and 1300 along c, with a harmonic mean of 969. A product of over 999 isn't given as a value, since it is only rough, and the k-mesh's noise can make it far too low.", "In this method it has few carriers, whose number rests on a slight overlap of the bands, so these figures are only rough.", "The remaining notes are on the crystal's structure and ground state.", "The ground state's bands, in r²SCAN+rVV10, touch or overlap only slightly, and that functional can close a real gap."]}, "run_times": {"this_property": ["r²SCAN+rVV10 single point with band energies (5 atoms, 432 k-points, bands at 80 k-points): 9 s on 4 vCPUs (AMD EPYC).", "r²SCAN+rVV10 single point with band energies, 4 runs (5 atoms, 432 k-points): from 8 s to 9 s (both of those: bands at 320 k-points) on 16 vCPUs (AMD EPYC), summing to 34 s.", "BoltzTraP2, band interpolation and Boltzmann transport, 3 runs (5 atoms, 2 bands): from 3 s (198 irreducible k-points) to 4 s (512 irreducible k-points) on 4 vCPUs (AMD EPYC), summing to 11 s.", "Together these used 10 vCPU-minutes."]}}